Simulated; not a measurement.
{"formula": "ScZr6In", "space_group": "P4/mmm", "property": "surface energy and work function", "of": {"face": "(1 0 1)", "terminations": ["half a plane of Zr, with ZrIn at 1.00 Å beneath it as cut", "half a plane of Zr, with ScZr at 1.00 Å beneath it as cut"]}, "method": {"name": "r²SCAN on a slab", "program": "dft", "known_error": "In our r²SCAN tests, work functions were 0.2 eV too low on average and up to 0.7 (37 faces of 16 crystals), and five elements' mean surface energies within 21% of measurement; compounds' are untested."}, "notes": ["The surface stress is rough: in our test on one face of a metal, it went from 0.8 to 1.9 N/m with the mesh and the thickness.", "The cut leaves half of one plane on each side, and a face that ends in a whole plane can have very different values.", "The cut breaks 21.9 Zr–Zr (3.18 to 3.21 Å), 13.2 Sc–Zr (3.18 to 3.21 Å) and 8.8 Zr–In (3.18 Å) bonds per nm², for the two new faces together.", "The slab's two sides differ, so its energy and stress are their means, and any pair of numbers is in the order of the terminations.", "The slab is bare and stoichiometric. A learned potential (PET-OMat) chose its cut and starting positions, from which r²SCAN relaxed it, with its middle held. A reconstruction may have been missed, and no other thickness was tried."], "structure": {"cell": {"a": 4.496, "c": 9.094}, "sites": [["Sc", "1a", 0, 0, 0], ["Zr", "1c", 0.5, 0.5, 0], ["Zr", "1d", 0.5, 0.5, 0.5], ["Zr", "4i", 0, 0.5, 0.2519], ["In", "1b", 0, 0, 0.5]], "relaxed_in": "r²SCAN", "starting_structure": "a calculated one from the Alexandria database", "slab": {"atoms": 24, "thickness_A": 12.1, "surface_cell": {"a": 4.5, "b": 10.14, "gamma": 90.0}}}, "values": {"mean_surface_energy_J_per_m2": 1.76, "work_function_eV": [3.45, 3.25], "mean_tensile_surface_stress_averaged_over_directions_N_per_m": 1.5, "outer_atoms_move_out_from_slab_middle_A": [{"Zr": -0.31}, {"Zr": -0.21}]}, "ground_state": {"method": "r²SCAN", "program": "dft", "energy_above_hull_meV_per_atom": 56, "magnetic_order": "none"}, "notes_on_the_results": {"notes": ["Another cut of this face gives 1.81 J/m², as the mean of its two sides.", "Another cut of this face gives 1.79 J/m², as the mean of its two sides.", "Another cut of this face gives 1.79 J/m²."]}, "run_times": {"this_property": ["The learned potential PET-OMat, first guess at the structure, which DFT may not use (8 atoms): 12 s on 4 vCPUs (AMD EPYC).", "The learned potential PET-OMat, screening and relaxations of candidate slabs, 3 runs (at most 112 atoms): from 24 s (1 face) to 2.7 min (13 faces) on 16 vCPUs (AMD EPYC), summing to 3.8 min.", "r²SCAN relaxation in a fixed cell, 6 runs (cell with vacuum): from 33 s (24 atoms, 36 k-points, 5 steps) to 2.0 min (24 atoms, 36 k-points, 6 steps) on 16 vCPUs, summing to 8.6 min.", "r²SCAN single point, 8 runs: from 10 s (8 atoms, 1,352 k-points) to 1.8 min (24 atoms, 78 k-points, cell with vacuum) on 16 vCPUs, summing to 8.4 min.", "r²SCAN single point, 2 runs (8 atoms): 52 s (1,170 k-points) and 85 s (1,326 k-points) on 4 vCPUs (Intel Xeon).", "Together these used 5.7 vCPU-hours.", "These runs were for 6 cuts of its faces together."]}}